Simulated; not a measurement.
{"formula": "KRuO4", "space_group": "I4_1/a", "property": "refractive index and optical absorption", "method": {"name": "r²SCAN by independent particles, moved to HSE06's gap, without excitons, local fields, phonons or spin–orbit coupling", "program": "dft", "known_error": "We have no test on magnets, and in our tests on 54 other crystals with direct gaps over 1.2 eV, it missed the refractive index measured below the gap by 3% on average."}, "notes": ["The onsets share the error of HSE06's gap. In our one test on a magnet of a 4d or 5d metal HSE06's gap was about 2 eV wider than the measured one, and in 44 magnetic insulators of 3d metals it missed by 0.7 eV on average.", "Coordinates of k are in the reciprocal axes of the conventional cell.", "The remaining notes are on the crystal's structure and ground state.", "r²SCAN can choose the wrong magnetic order, or give one to a crystal that really has none."], "caution": "Some of these results are doubtful; see the notes after them.", "structure": {"origin_choice": 2, "cell": {"a": 5.652, "c": 12.607}, "sites": [["K", "4a", 0, 0.25, 0.125], ["Ru", "4b", 0, 0.25, 0.625], ["O", "16f", 0.1227, 0.0248, 0.6991]], "relaxed_in": "r²SCAN", "starting_structure": "a measured one from the Crystallography Open Database"}, "values": {"refractive_index_at_long_wavelengths": 2.06, "electronic_permittivity": 4.22, "refractive_index_at_589_nm": 2.12, "refractive_index_at_589_nm_by_polarisation": {"across c": 2.02, "along c": 2.32}, "birefringence_at_long_wavelengths": 0.058, "birefringence_at_589_nm": 0.301, "abbe_number": null, "onset_of_direct_absorption_at_1_per_μm_eV": 1.77, "onset_above_band_gap_eV": 0.17, "onset_of_direct_absorption_at_10_per_μm_eV": 1.77, "direct_absorption_at_589_nm_per_μm": 2.5, "efficiency_of_an_ideal_solar_cell_0.5_μm_thick_by_direct_absorption_percent": 9.7}, "ground_state": {"method": "r²SCAN", "program": "dft", "energy_above_hull_meV_per_atom": 0, "magnetic_order": "antiferromagnetic"}, "notes_on_the_results": {"notes": ["Every transition is moved up by 1.38 eV, which makes the least direct gap 1.77 eV, as in HSE06. The band gap in HSE06 is 1.59 eV, and without phonons nothing is absorbed between the two.", "The transition across r²SCAN's least direct gap, at a point near k = (0.13, 0.1, 0.61), is forbidden or nearly so: its Kane energy 2|p|²/m is under 0.01 eV. No transition at that point up to 3.0 eV higher has a mean Kane energy of 1 eV. But absorption is strong just above that gap, so the transition across the least direct gap doesn't describe the edge.", "Some polarisation reaches 1 per μm at 1.77 eV, but from 1.90 to 2.06 eV none does, and only at 2.10 eV do they all. By axis, it is first reached at 1.77 eV across c and 2.07 eV along c. In between, the strongest absorption falls back to 0.00 per μm, at 1.98 eV.", "Up to 9 eV, the mean ε₂, smoothed, has 7 peaks, of which the lowest in energy and the most prominent are 1.5 at 2.6 eV, 6.2 at 4.6 eV, 4.3 at 7.8 eV and 7.5 at 8.6 eV.", "Light of 589 nm lies above the direct gap, so the index there is the real part of a complex one, which we haven't tested and which can change fast with the wavelength. The mean index rises by 1.1233 from 656 to 486 nm, for an Abbe number of 1.0, which doesn't count, since the crystal absorbs at or near those wavelengths.", "Sunlight (AM1.5G) offers 25.7 mA/cm² above the band gap of 1.59 eV, of which a film 500 nm thick on a mirror, with no reflection at its front, absorbs 8.3 by direct transitions. With only the radiative loss of a perfect absorber with that gap, a film's efficiency would be 9.7%. That is as uncertain as the absorption near the edge.", "The shift exceeds the gap that it corrects, so the strength of the absorption near the edge is uncertain. Where that absorption is strong, the index is uncertain too, even at long wavelengths. In a magnet one shift for all transitions is crude, and those within an ion's own shell, which colour many such crystals, are missing.", "A weaker band lies below the main absorption, and the onset at 1 per μm may be either's.", "HSE06 can hold up moments and open a false gap in a compound of a 4d or 5d metal that is really a metal, as many ruthenates and molybdates are.", "The remaining notes are on the crystal's structure and ground state.", "Without a U, the gap in r²SCAN of a compound with moments on an open d shell can be several times too narrow.", "The ground state leaves out spin–orbit coupling, which is strong on Ru, and can change or remove the moments, and with them the order and any gap."]}, "run_times": {"this_property": ["HSE06 single point with band energies (12 atoms, 32 k-points, bands at 4 k-points, spin-polarised): 48 s on 16 vCPUs (Intel Xeon).", "r²SCAN single point with independent-particle optics, 2 runs (12 atoms, 180 k-points, spin-polarised): 37 s (1 k-point for the optics, 25 empty bands) and 5.4 min (52 empty bands) on 16 vCPUs (AMD EPYC).", "Together these used 1.8 vCPU-hours."]}}